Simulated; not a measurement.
{"formula": "BaAg2O2", "space_group": "I4_1/amd", "property": "point defect", "of": {"defect": "Ba on Ag's site"}, "method": {"name": "r²SCAN supercell at one k-point, searched from several starting structures in PBEsol, relaxed in VASP, given its energies by single points in our DFT code, corrected for its size, and set against HSE06's band edges", "program": "VASP 6.6.1 for the supercells' structures, with our DFT code for their energies, our DFT code for the band edges and the permittivity, and pydefect 0.10.1 for the correction", "known_error": "This sort of defect wasn't checked systematically, but donors' levels deeper than 0.1 eV were 0.4 eV from measured ones on average, and anion vacancies' 0.6 eV; formation energies were 0.5 eV off for Schottky and Frenkel pairs, nearly all in halides, and a like calculation of neutral oxygen vacancies was 0.8 eV off. All those tests but the oxygen vacancies' had VASP's energies for the supercells, and not our DFT code's. The cells weren't relaxed again in our DFT code, which would usually change the energies only slightly. A capture's relaxation and emission peak are more sensitive to that."}, "notes": ["Charges from +1 to −1 were calculated, in a supercell of 50 atoms whose images lie 10.7 Å apart. There, at one mean-value k-point, away from Γ, VASP relaxed nine defect structures with PBEsol, and then, with r²SCAN, the best at each charge that the defect held. A relaxation stops, often at its first step in the second functional, once it is predicted to gain under 4 meV more in the first or 8 meV in the second, and that gain is counted. One that runs out of steps may have up to 50 meV left. The size correction (after Kumagai and Oba) uses a static permittivity of 10.4 to 19.9 by axis.", "This Ba has its usual valence at a charge of +1, so at −1 the last electrons may be trapped on the host's atoms beside it. Only the nearest neighbours are listed, so longer bonds may be left out. HSE06 often makes so wide a gap too narrow, by a few tenths of an eV or, in the widest, by over 2 eV, so levels may lie further from one edge or both than is given, and one just inside the true gap may be missed. The edges' error also passes into the formation energies of charged states, and of those with a shallow or localised carrier.", "The remaining notes are on the crystal's structure and ground state.", "r²SCAN puts Cu's and Ag's filled d levels too high, so such a compound's gap is typically 0.8 to 1.5 eV too narrow, and can close."], "caution": "Some of these results are doubtful; see the notes after them.", "structure": {"origin_choice": 2, "cell": {"a": 5.856, "c": 10.813}, "sites": [["Ag", "8c", 0, 0, 0], ["Ba", "4b", 0, 0.25, 0.375], ["O", "8e", 0, 0.25, 0.1363]], "relaxed_in": "r²SCAN", "starting_structure": "a calculated one from the Materials Project"}, "values": {"host_band_gap_eV": 3.06, "stable_charges": [1, -1], "transition_levels": [{"charges": "+1/-1", "above_valence_band_eV": 2.75, "below_conduction_band_eV": 0.31}], "formation_energy_with_fermi_level_at_valence_band_top_eV": {"+1": 0.16, "0": 3.11, "-1": 5.66}, "formation_energy_with_fermi_level_in_mid_gap_eV": 1.69, "growth_for_these_energies": {"chemical_potentials_from_elements_at_0_K_eV": {"Ba": -5.09, "Ag": 0.0}, "in_equilibrium_with": ["the phases into which the crystal would decompose, in its place", "elemental Ag", "solid BaAgO₂ from the Materials Project", "solid Ba₂AgO₃ (structure by analogy)"]}, "capture_of_a_carrier": {"charge_before": -1, "captures": "hole", "zero_phonon_line_eV": 2.55, "relaxation_energy_eV": 1.02, "mean_phonon_energy_meV": null, "huang_rhys_factor": null, "classical_barrier_to_nonradiative_capture_eV": null, "emission_peak_if_radiative_eV": 1.53, "emission_width_at_300_K_eV": 0.55}}, "ground_state": {"method": "r²SCAN", "program": "our DFT code", "energy_above_hull_meV_per_atom": 17, "magnetic_order": "none"}, "notes_on_the_results": {"notes": ["Aligned by the mean electrostatic potential, HSE06's valence-band top lies 0.65 eV below r²SCAN's, and its conduction-band bottom 0.27 eV above r²SCAN's, whose gap is 2.13 eV with the supercell's settings. Unless it is said below, a deep level stays put while those edges move, so its depth changes by that edge's shift.", "The formation energies and levels are from single points in our DFT code with r²SCAN, at the same k-point, on the structures that VASP relaxed: the perfect cell's and the defect's at charges of +1, 0 and −1. The elements' energies are our DFT code's too, as the chemical potentials are. The structures, the spins, the orbitals that decide which states count and the relaxation that follows a capture are VASP's. So are r²SCAN's own gap and band edges above.", "The level (+1/−1) takes more than one electron at once (negative U), and there the charge 0 lies 0.20 eV higher.", "At a charge of +1, it has 6 O at 2.56 to 3.03 Å and 1 Ag at 3.08 Å, where Ag had 2 O at 2.08 Å and 1 Ag at 2.93 Å, and lies 1.6 Å off the site, and 3 Ag atoms have moved 1.0 to 1.1 Å away from the defect's site. At a charge of −1, it has 5 O at 2.56 to 2.77 Å, where Ag had 2 O at 2.08 Å, and lies 1.1 Å off the site, and one O atom has moved 1.5 Å towards the defect's site.", "By these energies the crystal can't form from O₂ at 1000 K and 1 bar (−1.10 eV for O), so, of the growths that its competing phases allow, the one that needs the least of that gas is taken, whether or not it is the best. These energies put the crystal 17 meV per atom above its competing phases of other formulas, which is within the functional's error, so it is taken as level with them, which narrows the chemical potentials' range or fixes them.", "At a charge of −1 the defect can capture a hole from the valence-band top, which frees 2.55 eV. The atoms then rearrange, by 13.8 amu^½ Å in mass-weighted distance, and give 1.02 eV to phonons, so the emission peaks at 1.53 eV. Of that relaxation, 0.17 eV is the correction for the cell's size, mostly for the ions' polarisation beyond it. The motion and its forces are only those within the cell. An atom moves by 1.5 Å or more, so that distance is too long if a like site lies nearer. By the forces that set off that motion, the phonons' mean energy is 19 meV, and so the Huang–Rhys factor is 55. That makes the band 0.32 eV wide at half its height in the cold, and 0.55 eV at 300 K. The two states' parabolas cross 0.57 eV up, which is the classical barrier to capture without light. Any error in HSE06's gap passes into these energies. This capture is at the level (0/−1), 2.55 eV above the valence-band top and 0.51 eV below the conduction-band bottom. That isn't among the levels above, since the state at a charge of 0 misses being stable by 0.20 eV where it comes nearest. In that state, with one unpaired electron, it has 6 O at 2.57 to 2.98 Å and 1 Ag at 3.11 Å, where Ag had 2 O at 2.08 Å and 1 Ag at 2.93 Å, and lies 1.7 Å off the site, and 3 Ag atoms have moved 1.0 to 1.1 Å away from the defect's site. One pair of parabolas doesn't describe so long a move, so the phonons' energy, the Huang–Rhys factor and the barrier can't be trusted. In our tests in GaN, this method's emission peaks were 0.15 to 0.9 eV too low.", "The supercell's shape and volume were held, and the strain around this Ba reaches its images, so the formation energies may be too high or too low."]}, "run_times": {"this_property": ["Our DFT code, r²SCAN single point, 5 runs: from 5 s (10 atoms, 75 k-points) to 42 s (50 atoms, 1 k-point, spin-polarised) on 4 vCPUs (Intel Xeon), summing to 2.1 min.", "Our DFT code, HSE06 single point (10 atoms, 75 k-points): 20 s on 16 vCPUs (AMD EPYC).", "Our DFT code, r²SCAN single point with band energies (10 atoms, 5×5×5 k-mesh, bands at 4 k-points): 8 s on 4 vCPUs (AMD EPYC).", "Our DFT code, r²SCAN DFPT Γ-point phonons, permittivity and Born charges with their ground state (10 atoms, 75 k-points, further k-points of its own for the field's response): 18 s on 16 vCPUs (AMD EPYC).", "pydefect, finite-size charge corrections, 9 runs: 2 to 3 s each on 4 vCPUs (AMD EPYC), summing to 24 s.", "Its runs, timed or not, include those on the perfect crystal, and any on an element, but not those behind its hull of competing phases."]}}